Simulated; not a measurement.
{"series": "Guests put into the same voids of amorphous Ru₇₂B₂₈, in which only the guest changes", "guest": "Zn", "host": "amorphous Ru₇₂B₂₈", "what": "One extra Zn atom, put in turn into each cell's roomiest void and the roomiest that lies 4.5 Å or more from that, and the lowest way that was found out of the place in which it comes to rest. That can be the site of a host atom, which it has pushed away. These are single hops, often uphill or with neighbours moving too, and not a path across the film.", "method": "Plane-wave PAW DFT in our DFT code, in neutral cells at the host's own lattice, with a Gaussian smearing of 0.1 eV and no vibrational terms. r²SCAN relaxed the atoms to about 0.025 eV/Å, and ran climbing-image elastic bands to 0.06, at the one k-point (¼, ¼, ¼) and without the program's default test that a top has only one unstable direction. Its energies are single points with a search for lower electronic states, on a shifted 2×2×2 mesh, with a smooth cutoff centred on 510 eV, and are extrapolated to no smearing. PBEsol and RPBE have the same structures, scaled to the host's volume in that functional, with no relaxation or search of their own, so a very low barrier can come out negative. They start from r²SCAN's state, or for a foreign guest from V to Ni afresh, with a moment on it.", "search": "The learned potential PET-MAD-S 1.6 let the guest fall, up to six times, to any lower state that it found within 2 Å or behind a barrier under 0.3 eV. It then pulled it in up to 16 directions until it rested in a well 2 Å or more away, and relaxed up to six of those paths. r²SCAN ran up to four of the lowest. From r²SCAN's start, another learned potential then made bands to up to 32 points around the guest, and r²SCAN ran up to three of the lowest. Where r²SCAN met a lower start, both searches proposed again from there, for up to six rounds in all. r²SCAN's lowest band from the last start that moves the guest 1.8 Å or more is given, with any that ends in a well preferred.", "definitions": "The solution energy is the cell's with the guest, less the host's and that of an atom of the guest's element. Where the host relaxed to a lower state once the guest was taken out, that state is the reference (host_settled_by_eV). The barrier is the path's top over its start, and the top over the element is the sum of those two. Any settling of the glass along the path counts in its top and end. An element's reference is its crystal, relaxed in each functional: hexagonal close-packed Zn. A rate is (kT/h) exp(−barrier/kT), with that prefactor assumed, for a guest that is already at the start. It ignores the hop back, and so is no rate of diffusion. Neighbours lie within 0.45 Å of the sum of the two covalent radii. Charges and volumes are Bader's, and are null where the program warned of unstable basins at or beside the guest, and for Be, whose charges proved erratic. Moments are Hirshfeld's, and in a host that is otherwise no magnet a small one on the cell alone may be an artefact. atoms_near lists those within 3.6 Å of the guest, by their x, y and z from it in Å. band is at the one k-point, and gives each image's distance of the guest from its start in Å, and its energy in eV. Of the other bands, an unfinished one was usually stopped as too high, so its top is no saddle, and one to no well ends under 0.05 eV below its top. band's_warnings are the program's own codes. estimated_change_at_a_relaxed_volume_eV comes from the pressures and the bulk modulus, and isn't included in any value.", "lab_check": "This missed its check. In 16 scored cases in Pd–Cu–Si and Fe–Ni–B glasses, the main method's mean barrier was on average 58% from the measured activation energy of diffusion (as tabulated by Faupel et al., Rev. Mod. Phys., 2003), and too low in all, where our mark was 25%. So these single hops' barriers and rates shouldn't be taken for those of long-range diffusion. Changes between guests in one glass were off by a mean of 0.84 eV, or 95% of their measured size, and 29 of the 45 over 0.3 eV had the right sign. No solution energy was checked.", "known_errors": "Sites differ, so in nitrides and carbides a case's mean solution energy has a standard error of about 0.24 eV (34% of its typical size), and its mean barrier one of 0.23 eV (18%). In other hosts those are 0.16 eV (26%) and 0.18 eV (16%). A missed path leaves a barrier too high, and a missed site leaves a solution energy too high and usually its barrier too low. A settling of the glass that no run exposed counts as binding, and leaves a solution energy too low. The later rounds of the search lowered the first round's top by over 0.1 eV in 161 of 791 voids. In 5% of hops the motion across the top is chiefly the host's, so the barrier of the guest's own step may differ. In 15 cases, a search twice as hard from another seed moved 90 solution energies by a mean of 0.24 eV (31% of their mean size): 22 down and 14 up by over 0.1 eV, and at worst by 2.0. It moved 88 barriers by a mean of 0.29 eV (22% of their mean size): 22 down and 24 up by over 0.1 eV, and at worst by 2.5. It moved those 15 cases' mean barriers by a mean of 0.16 eV (12% of their mean size). Going from the one k-point to the mesh moved 1309 barriers of voids and vacancies by a mean of 0.05 eV (5% of their mean size), and a 3×3×3 mesh then moved 16 voids' barriers by a mean of 0.02 eV (1% of their mean size). VASP's r²SCAN, on the same structures, differed from 23 barriers by a mean of 0.005 eV (0.5% of their mean size). The test of a top's order left 13 voids' barriers unchanged, 12 of them in metallic glasses. Three more, in trial cells of nitrides, gave no comparison, as the repeat found a lower start. No larger cell was tried.", "the_host": {"cells": "3 periodic cells with no surface, chosen from four or five for a low energy and no strong Bragg peak, though so small a cell can be partly ordered or demixed. Learned potentials quenched them from the melt (NEP89, under 1 GPa, at about 10, 40 and 600 K/ps). The learned PET-MAD-S 1.6 annealed each briefly and kept whichever of 270 or more local disturbances, swaps of unlike atoms among them, lowered it, and r²SCAN relaxed it to about zero stress. Such a glass can still settle further, and a deposited film can be more porous, less pure or crystalline.", "atoms_in_a_cell": {"B": 30, "Ru": 78}, "in_r²SCAN_without_spin": {"density_g_cm3": 10.73, "one_cell's_rough_bulk_modulus_GPa": 310, "states_at_the_Fermi_level_per_eV_and_atom": 0.76, "mean_Bader_charges_e": {"B": -0.12, "Ru": 0.05}}}, "over_the_voids": {"solution_energy_eV": {"count": 6, "mean": {"PBEsol": 0.81, "RPBE": 0.86}, "r²SCAN's_range": [0.16], "r²SCAN's_standard_error": 0.16, "methods'_agreement_beyond_0.05_eV": {"on_each_member's_sign": {"agree": 6, "disagree": 0}, "on_each_pair's_order": {"agree": 13, "disagree": 0, "too_close_to_tell": 2}}}, "barrier_eV": {"count": 6, "mean": {"r²SCAN": 1.45, "PBEsol": 1.52, "RPBE": 1.36}, "r²SCAN's_range": [1.18], "r²SCAN's_standard_error": 0.11, "methods'_agreement_beyond_0.05_eV": {"on_each_member's_sign": {"agree": 6, "disagree": 0}, "on_each_pair's_order": {"agree": 11, "disagree": 2, "too_close_to_tell": 2}}}, "top_over_the_element_eV": {"count": 6, "mean": {"r²SCAN": 2.21, "PBEsol": 2.33, "RPBE": 2.22}, "r²SCAN's_range": [1.65], "r²SCAN's_standard_error": 0.2, "methods'_agreement_beyond_0.05_eV": {"on_each_member's_sign": {"agree": 6, "disagree": 0}, "on_each_pair's_order": {"agree": 15, "disagree": 0}}}}, "voids": [{"cell": 1, "barrier_eV": {"PBEsol": 1.56, "RPBE": 1.35}, "end_over_start_eV": {"PBEsol": 1.13, "RPBE": 0.97}, "log10_of_the_hop's_rate_per_s": {"100 °C": {"r²SCAN": -6.3, "PBEsol": -8.2, "RPBE": -5.3, "spread": 2.9}, "400 °C": {"r²SCAN": 2.5, "PBEsol": 1.4, "RPBE": 3.1, "spread": 1.7}}, "in_r²SCAN": {"start's_distance_from_the_void_Å": 0.9, "at_the_start": {"neighbours": {"B": {"count": 1, "shortest_Å": 2.16, "mean_Å": 2.16}, "Ru": {"count": 9, "shortest_Å": 2.42, "mean_Å": 2.68}}, "charge_e": 0.31, "volume_Å³": 10.8, "moment_μB": 0.0}, "host_atoms_displaced_over_1_Å_at_the_start": {"B": 3, "Ru": 1}, "rise_in_the_cell's_pressure_on_insertion_GPa": 3.22, "estimated_change_at_a_relaxed_volume_eV": {"solution_energy": -0.13, "barrier": -0.07}, "at_the_top": {"neighbours": {"B": {"count": 2, "shortest_Å": 2.18, "mean_Å": 2.23}, "Ru": {"count": 8, "shortest_Å": 2.41, "mean_Å": 2.65}}, "charge_e": 0.38, "volume_Å³": 10.4, "moment_μB": 0.0}, "moving_most_across_the_top": "B, 4.2 Å from the guest", "at_the_end": {"neighbours": {"B": {"count": 2, "shortest_Å": 2.2, "mean_Å": 2.25}, "Ru": {"count": 10, "shortest_Å": 2.45, "mean_Å": 2.7}}, "charge_e": 0.39, "volume_Å³": 10.2, "moment_μB": 0.0}, "jump_Å": 2.4, "neighbours_left_behind": 4, "other_atoms_that_moved_over_1_Å": ["B 2.0", "B 1.5", "B 1.5", "Ru 1.3", "B 1.3", "Ru 1.2", "B 1.1", "Ru 1.0"], "band": [[0.0, 0.0], [0.2, 0.12], [0.7, 0.5], [0.8, 0.66], [1.1, 1.14], [1.3, 1.34], [1.3, 1.22], [1.7, 1.32], [2.1, 1.41], [2.3, 1.32], [2.4, 1.16]], "other_bands'_tops_eV": ["2.07", "2.16 (unfinished)", "2.20 (unfinished)", "2.34 (unfinished)"], "moved_with_spin": false, "rise_in_the_cell's_pressure_from_start_to_top_GPa": 0.75}}, {"cell": 1, "solution_energy_eV": {"r²SCAN": 1.09, "RPBE": 1.21}, "barrier_eV": {"r²SCAN": 1.24, "PBEsol": 1.33, "RPBE": 1.11}, "top_over_the_element_eV": {"r²SCAN": 2.32, "PBEsol": 2.48, "RPBE": 2.32}, "end_over_start_eV": {"r²SCAN": 1.06, "PBEsol": 1.12, "RPBE": 0.96}, "log10_of_the_hop's_rate_per_s": {"100 °C": {"r²SCAN": -3.8, "PBEsol": -5.1, "RPBE": -2.1, "spread": 3.0}, "400 °C": {"r²SCAN": 3.9, "PBEsol": 3.2, "RPBE": 4.8, "spread": 1.6}}, "in_r²SCAN": {"start's_distance_from_the_void_Å": 0.4, "at_the_start": {"neighbours": {"Ru": {"count": 9, "shortest_Å": 2.32, "mean_Å": 2.61}}, "charge_e": 0.26, "volume_Å³": 10.5, "moment_μB": 0.0}, "host_atoms_displaced_over_1_Å_at_the_start": {}, "rise_in_the_cell's_pressure_on_insertion_GPa": 3.4, "estimated_change_at_a_relaxed_volume_eV": {"solution_energy": -0.14, "barrier": -0.1}, "at_the_top": {"neighbours": {"B": {"count": 1, "shortest_Å": 2.38, "mean_Å": 2.38}, "Ru": {"count": 7, "shortest_Å": 2.41, "mean_Å": 2.63}}, "charge_e": 0.42, "volume_Å³": 11.1, "moment_μB": 0.0}, "moving_most_across_the_top": "the guest", "at_the_end": {"neighbours": {"B": {"count": 1, "shortest_Å": 2.39, "mean_Å": 2.39}, "Ru": {"count": 10, "shortest_Å": 2.41, "mean_Å": 2.72}}, "charge_e": 0.39, "volume_Å³": 10.5, "moment_μB": 0.0}, "jump_Å": 2.15, "neighbours_left_behind": 4, "other_atoms_that_moved_over_1_Å": ["Ru 2.0"], "band": [[0.0, 0.0], [0.1, 0.03], [0.4, 0.2], [0.7, 0.57], [0.9, 0.92], [1.1, 1.11], [1.4, 1.23], [1.6, 1.25], [1.9, 1.19], [2.1, 1.1]], "other_bands'_tops_eV": ["1.79", "1.40 (unfinished)", "1.84 (unfinished)", "1.90 (unfinished)"], "moved_with_spin": false, "rise_in_the_cell's_pressure_from_start_to_top_GPa": 1.05}}, {"cell": 2, "took_the_site_of_a_host_atom": "B", "solution_energy_eV": {"r²SCAN": 0.74, "PBEsol": 0.95, "RPBE": 0.79}, "barrier_eV": {"r²SCAN": 1.3, "PBEsol": 1.22, "RPBE": 1.28}, "top_over_the_element_eV": {"r²SCAN": 2.04, "PBEsol": 2.17, "RPBE": 2.07}, "end_over_start_eV": {"r²SCAN": 1.17, "PBEsol": 1.06, "RPBE": 1.19}, "log10_of_the_hop's_rate_per_s": {"100 °C": {"r²SCAN": -4.7, "PBEsol": -3.5, "RPBE": -4.4, "spread": 1.2}, "400 °C": {"r²SCAN": 3.4, "PBEsol": 4.0, "RPBE": 3.5, "spread": 0.6}}, "in_r²SCAN": {"start's_distance_from_the_void_Å": 3.4, "at_the_start": {"neighbours": {"B": {"count": 1, "shortest_Å": 2.15, "mean_Å": 2.15}, "Ru": {"count": 10, "shortest_Å": 2.5, "mean_Å": 2.67}}, "charge_e": 0.38, "volume_Å³": 10.2, "moment_μB": 0.0}, "host_atoms_displaced_over_1_Å_at_the_start": {"B": 1}, "rise_in_the_cell's_pressure_on_insertion_GPa": 3.93, "estimated_change_at_a_relaxed_volume_eV": {"solution_energy": -0.19, "barrier": 0.01}, "at_the_top": {"neighbours": {"B": {"count": 1, "shortest_Å": 2.24, "mean_Å": 2.24}, "Ru": {"count": 8, "shortest_Å": 2.34, "mean_Å": 2.57}}, "charge_e": 0.34, "volume_Å³": 9.9, "moment_μB": 0.0, "atoms_near": "B 0.38 -2.20 0.21; Ru -1.69 1.60 -0.20; Ru 0.31 -1.01 2.15; Ru 2.17 -1.02 -0.42; Ru 1.66 1.72 -0.66; Ru -1.87 -1.43 -0.99; B 0.36 2.38 0.85; Ru -0.08 0.02 -2.60; Ru -2.21 -0.33 1.53; B -1.26 -2.31 1.26; Ru 2.46 0.57 1.72; B 2.00 0.01 -2.48; Ru 0.42 -2.50 -1.98; Ru -1.23 2.27 2.30"}, "moving_most_across_the_top": "the guest", "at_the_end": {"neighbours": {"B": {"count": 2, "shortest_Å": 2.19, "mean_Å": 2.29}, "Ru": {"count": 7, "shortest_Å": 2.37, "mean_Å": 2.46}}, "charge_e": 0.3, "volume_Å³": 9.8, "moment_μB": 0.0}, "jump_Å": 3.08, "neighbours_left_behind": 8, "other_atoms_that_moved_over_1_Å": ["B 1.7"], "band": [[0.0, 0.0], [0.0, 0.15], [0.1, 0.23], [0.1, 0.36], [0.2, 0.72], [1.5, 1.31], [1.6, 1.19], [2.2, 1.25], [2.6, 1.4], [2.9, 1.36], [3.1, 1.24]], "band's_warnings": ["neb_end_point"], "other_bands'_tops_eV": ["1.64 (unfinished)", "1.66 (unfinished)", "1.75 (unfinished)"], "moved_with_spin": false, "rise_in_the_cell's_pressure_from_start_to_top_GPa": -0.07}}, {"cell": 2, "took_the_site_of_a_host_atom": "Ru", "barrier_eV": {"PBEsol": 2.16, "RPBE": 1.86}, "end_over_start_eV": {"PBEsol": 0.95, "RPBE": 0.73}, "log10_of_the_hop's_rate_per_s": {"100 °C": {"r²SCAN": -12.5, "PBEsol": -16.2, "RPBE": -12.2, "spread": 4.0}, "400 °C": {"r²SCAN": -1.0, "PBEsol": -3.0, "RPBE": -0.8, "spread": 2.2}}, "in_r²SCAN": {"start's_distance_from_the_void_Å": 1.9, "at_the_start": {"neighbours": {"B": {"count": 1, "shortest_Å": 2.16, "mean_Å": 2.16}, "Ru": {"count": 10, "shortest_Å": 2.43, "mean_Å": 2.71}}, "charge_e": 0.34, "volume_Å³": 10.9, "moment_μB": 0.0}, "host_atoms_displaced_over_1_Å_at_the_start": {"B": 2, "Ru": 2}, "rise_in_the_cell's_pressure_on_insertion_GPa": 3.67, "estimated_change_at_a_relaxed_volume_eV": {"solution_energy": -0.16, "barrier": -0.14}, "at_the_top": {"neighbours": {"Ru": {"count": 7, "shortest_Å": 2.42, "mean_Å": 2.6}}, "charge_e": 0.46, "volume_Å³": 10.7, "moment_μB": 0.0}, "moving_most_across_the_top": "the guest", "at_the_end": {"neighbours": {"B": {"count": 2, "shortest_Å": 2.16, "mean_Å": 2.23}, "Ru": {"count": 10, "shortest_Å": 2.49, "mean_Å": 2.73}}, "charge_e": 0.44, "volume_Å³": 10.3, "moment_μB": 0.0}, "jump_Å": 2.48, "neighbours_left_behind": 6, "other_atoms_that_moved_over_1_Å": ["B 1.8", "Ru 1.6"], "band": [[0.0, 0.0], [0.1, 0.41], [0.4, 0.49], [0.9, 1.4], [1.6, 1.9], [2.3, 1.45], [2.5, 0.73]], "other_bands'_tops_eV": ["2.35", "2.30 (unfinished)", "2.96 (unfinished)"], "proposed_paths_that_gave_no_band": 2, "moved_with_spin": false, "rise_in_the_cell's_pressure_from_start_to_top_GPa": 1.34}}, {"cell": 3, "doubts": ["Some of these results are doubtful; see the notes after them."], "solution_energy_eV": {"r²SCAN": 0.48, "PBEsol": 0.29, "RPBE": 0.57}, "barrier_eV": {"r²SCAN": 1.18, "PBEsol": 1.28, "RPBE": 1.04}, "top_over_the_element_eV": {"r²SCAN": 1.65, "PBEsol": 1.57, "RPBE": 1.6}, "end_over_start_eV": {"PBEsol": 1.24, "RPBE": 1.01}, "log10_of_the_hop's_rate_per_s": {"100 °C": {"r²SCAN": -3.0, "PBEsol": -4.5, "RPBE": -1.1, "spread": 3.4}, "400 °C": {"r²SCAN": 4.3, "PBEsol": 3.5, "RPBE": 5.4, "spread": 1.9}}, "host_settled_by_eV": {"r²SCAN": 0.08}, "in_r²SCAN": {"start's_distance_from_the_void_Å": 0.3, "at_the_start": {"neighbours": {"B": {"count": 3, "shortest_Å": 2.14, "mean_Å": 2.24}, "Ru": {"count": 9, "shortest_Å": 2.4, "mean_Å": 2.62}}, "charge_e": 0.39, "volume_Å³": 9.4, "moment_μB": 0.0, "atoms_near": "B -1.32 -1.66 -0.27; B 1.36 1.82 0.20; B -0.45 2.24 0.37; Ru 2.03 -0.01 1.29; Ru -2.08 0.80 1.14; Ru 0.31 1.81 -1.74; Ru 0.05 -1.61 -1.96; Ru -1.90 0.25 -1.70; Ru 0.44 -2.48 0.56; Ru -0.27 -0.82 2.56; Ru 2.22 -0.06 -1.59; Ru 0.51 1.85 2.32; B 1.84 -2.49 -1.43; Ru -2.18 2.63 -0.85"}, "host_atoms_displaced_over_1_Å_at_the_start": {}, "rise_in_the_cell's_pressure_on_insertion_GPa": 2.01, "estimated_change_at_a_relaxed_volume_eV": {"solution_energy": -0.08, "barrier": -0.04}, "at_the_top": {"neighbours": {"B": {"count": 1, "shortest_Å": 2.1, "mean_Å": 2.1}, "Ru": {"count": 9, "shortest_Å": 2.41, "mean_Å": 2.67}}, "charge_e": 0.4, "volume_Å³": 10.3, "moment_μB": 0.0}, "moving_most_across_the_top": "Ru, 2.5 Å from the guest", "at_the_end": {"neighbours": {"B": {"count": 1, "shortest_Å": 2.13, "mean_Å": 2.13}, "Ru": {"count": 10, "shortest_Å": 2.47, "mean_Å": 2.73}}, "charge_e": 0.41, "volume_Å³": 10.5, "moment_μB": 0.0}, "jump_Å": 2.0, "neighbours_left_behind": 6, "other_atoms_that_moved_over_1_Å": ["Ru 1.5", "B 1.2", "B 1.1"], "band": [[0.0, 0.0], [0.1, 0.07], [0.2, 0.07], [0.3, 0.14], [0.4, 0.22], [0.6, 0.25], [1.1, 0.33], [1.5, 0.75], [1.7, 0.98], [1.8, 1.11], [2.0, 1.05]], "other_bands'_tops_eV": ["1.41 (unfinished)", "1.76 (unfinished)", "1.81 (unfinished)", "1.96 (unfinished)", "2.01 (unfinished)"], "moved_with_spin": false, "rise_in_the_cell's_pressure_from_start_to_top_GPa": 0.56}, "notes_on_the_results": {"doubts": ["The end lies under 0.05 eV below the top, on the band or in the single points, so the guest may fall straight back."]}}, {"cell": 3, "solution_energy_eV": {"r²SCAN": 0.16, "PBEsol": 0.22, "RPBE": 0.3}, "barrier_eV": {"r²SCAN": 1.67, "PBEsol": 1.55, "RPBE": 1.51}, "top_over_the_element_eV": {"r²SCAN": 1.83, "PBEsol": 1.76, "RPBE": 1.81}, "end_over_start_eV": {"r²SCAN": 0.69, "PBEsol": 0.65, "RPBE": 0.61}, "log10_of_the_hop's_rate_per_s": {"100 °C": {"r²SCAN": -9.7, "PBEsol": -8.0, "RPBE": -7.6, "spread": 2.1}, "400 °C": {"r²SCAN": 0.6, "PBEsol": 1.6, "RPBE": 1.8, "spread": 1.2}}, "in_r²SCAN": {"start's_distance_from_the_void_Å": 0.4, "at_the_start": {"neighbours": {"B": {"count": 1, "shortest_Å": 2.42, "mean_Å": 2.42}, "Ru": {"count": 10, "shortest_Å": 2.39, "mean_Å": 2.62}}, "charge_e": 0.33, "volume_Å³": 10.0, "moment_μB": 0.0}, "host_atoms_displaced_over_1_Å_at_the_start": {}, "rise_in_the_cell's_pressure_on_insertion_GPa": 2.88, "estimated_change_at_a_relaxed_volume_eV": {"solution_energy": -0.12, "barrier": 0.0}, "at_the_top": {"neighbours": {"B": {"count": 1, "shortest_Å": 2.27, "mean_Å": 2.27}, "Ru": {"count": 7, "shortest_Å": 2.43, "mean_Å": 2.55}}, "charge_e": 0.33, "volume_Å³": 10.7, "moment_μB": 0.0}, "moving_most_across_the_top": "Ru, 2.6 Å from the guest", "at_the_end": {"neighbours": {"B": {"count": 1, "shortest_Å": 2.29, "mean_Å": 2.29}, "Ru": {"count": 11, "shortest_Å": 2.51, "mean_Å": 2.71}}, "charge_e": 0.41, "volume_Å³": 10.1, "moment_μB": 0.0}, "jump_Å": 2.48, "neighbours_left_behind": 5, "other_atoms_that_moved_over_1_Å": ["Ru 2.3", "B 1.4", "Ru 1.2", "Ru 1.1"], "band": [[0.0, 0.0], [0.0, 0.02], [0.4, 0.63], [0.7, 0.88], [0.8, 1.02], [1.3, 1.67], [1.8, 1.33], [2.2, 1.13], [2.5, 0.73], [2.4, 0.39], [2.5, 0.58]], "band's_warnings": ["neb_end_point"], "other_bands'_tops_eV": ["1.97", "2.16", "1.98 (unfinished)", "2.18 (unfinished)", "2.32 (unfinished)"], "moved_with_spin": false, "rise_in_the_cell's_pressure_from_start_to_top_GPa": 0.06}}], "run_times": ["a search for paths on the learned potential PET-MAD-S 1.6 (109 atoms): 2,781 s on 16 vCPUs (Intel Xeon).", "r²SCAN relaxations and elastic bands in our DFT code, for a guest in a void, 14 runs (109 atoms): 53 to 132 s each on one H100.", "searches for saddles and their ends with a learned potential, and not DFT, 7 runs (109 atoms): 86 to 208 s each on one shared H100.", "a search for paths on the learned potential PET-MAD-S 1.6 (109 atoms): 2,478 s on 4 vCPUs (AMD EPYC).", "searches for lower electronic states, and single points in r²SCAN, PBEsol and RPBE, in our DFT code, 8 runs (108 to 109 atoms): 31 to 100 s each on one H100.", "r²SCAN relaxation of an element's crystal in our DFT code (2 atoms): 9 s on 8 vCPUs (AMD EPYC).", "PBEsol relaxation of an element's crystal in our DFT code (2 atoms): 6 s on 8 vCPUs (AMD EPYC).", "RPBE relaxation of an element's crystal in our DFT code (2 atoms): 7 s on 8 vCPUs (AMD EPYC).", "searches for lower electronic states, and single points in r²SCAN, PBEsol and RPBE, in our DFT code, 2 runs (108 atoms): 33 to 41 s each on one H200."]}